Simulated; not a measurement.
{"formula": "KPuS2", "space_group": "R-3m", "property": "relaxed structure and formation energy", "method": {"name": "r²SCAN+rVV10", "program": "dft", "known_error": "On compounds of Pa to Cm in our tests, with or without rVV10, it missed over 50 measured formation enthalpies by 0.07 to 0.08 eV per atom and 147 volumes by 2.2% on average."}, "notes": ["A learned potential took the relaxation's first steps, and DFT finished it. No distortion of lower symmetry was looked for, except any that an order of spins or orbitals brings, so the crystal may be unstable against one.", "The values with spin–orbit coupling rest on a further run, with no atom moved and the spins started along c. All the others leave it out. With Pa to Cm we haven't tested the coupling's effect on the formation energy against measurement, and it can differ much between functionals and between programs.", "The hull is built from a list of measured and predicted phases of these elements, in the same method. Most of those were relaxed by a learned potential and then loosely by DFT, which in a few left the potential's cell as it was.", "In our tests the cohesive energies of Th to Cm missed by up to 1 eV per atom.", "The density takes Pu's mass number as 244.", "The formation energy is relative to bcc K, distorted δ-Pu (not its usual form, antiferromagnetic in r²SCAN+rVV10, unlike the real metal) and orthorhombic S₈.", "Our list of phases has no other structure of this formula, so none was compared.", "A partly filled 5f shell has several states in r²SCAN, and a calculation can end in one that is up to 0.1 eV per atom above the lowest, with another gap and another ranking of the magnetic orders.", "The moments on plutonium are the spins alone, without the orbital moment, which opposes the spin and is usually as large or larger. The real moments on plutonium, and their order, may be quite different, or they may vanish. With five 5f electrons plutonium's real moment is about 1 μB at most, and with six it is zero, so a larger spin here doesn't mean a larger real moment.", "Plutonium has no stable isotope, so this crystal is radioactive.", "r²SCAN+rVV10 can choose the wrong magnetic order, or give one to a crystal that really has none."], "caution": "Some of these results are doubtful; see the notes after them.", "structure": {"cell": {"a": 4.143, "c": 21.653}, "sites": [["K", "3a", 0, 0, 0], ["Pu", "3b", 0, 0, 0.5], ["S", "6c", 0, 0, 0.2354]], "relaxed_in": "r²SCAN+rVV10", "before_relaxation": {"source": "a calculated one from the Alexandria database", "space_group": "R-3m", "cell": {"a": 4.111, "c": 21.943}, "sites": [["K", "3a", 0, 0, 0], ["Pu", "3b", 0, 0, 0.5], ["S", "6c", 0, 0, 0.2332]]}}, "values": {"formation_energy_eV_per_atom": -1.974, "energy_above_hull_meV_per_atom": 0, "cohesive_energy_eV_per_atom": 4.67, "band_gap_eV": 0.34, "gap_is_direct": false, "least_direct_gap_eV": 0.78, "density_g_per_cm3": 5.38, "volume_Å3_per_atom": 26.82, "magnetic_order": "ferromagnetic", "kind_of_order_is_decided_in_this_method": false, "net_moment_μB_per_formula_unit": 5.0, "formation_energy_with_spin_orbit_eV_per_atom": -1.957, "band_gap_with_spin_orbit_eV": 0.38, "dimensions_of_bonding": 3, "is_polar": false, "nearest_neighbours_Å": {"Pu–S": 2.82, "K–S": 3.2}, "neighbours": {"K": "6 S at 3.20 Å [KS₆ octahedron, angles 81 to 99°]", "Pu": "6 S at 2.82 Å [PuS₆ octahedron, angles 85 to 95°]", "S": "3 Pu at 2.82 Å and 3 K at 3.20 Å"}, "lowest_mixture_of_other_formulas": [{"formula": "K2PuS3", "space_group": "C2/m", "share_of_atoms": 0.5, "formation_energy_eV_per_atom": -1.732, "structure_is_from": "Alexandria"}, {"formula": "KPu2S3", "space_group": "P6_3/mmc", "share_of_atoms": 0.5, "formation_energy_eV_per_atom": -2.003, "structure_is_from": "Alexandria"}], "energy_above_that_mixture_meV_per_atom": -106}, "notes_on_the_results": {"notes": ["Through its 6 S, Pu shares edges with 6 Pu. That count leaves out K.", "The relaxed crystal is itself among the listed phases, one built by analogy with a form of KCeS₂.", "The magnetic order is undecided, since an order that lay near or below parallel spins in rougher runs has no final run on this structure.", "The gap depends on the magnetic order: on the k-points of the final runs in r²SCAN+rVV10, an order with opposed spins at +7.2 meV per Pu has a gap about 0.6 eV wider than the given order's.", "A distortion to a lower symmetry strains the crystal by up to 0.7%, which is averaged out in the structure that is given.", "The band gap is indirect, from Γ to the zone-boundary point k = (0.5, 0, 0.5). Both edges of the gap belong to the majority spin. The least direct gap within one spin lies at the zone-boundary point k = (0.5, 0, 0.5). r²SCAN puts the filled 5f levels of plutonium too high and the empty ones too low, so the real gap may be much wider than r²SCAN's. Here k is in the reciprocal axes of the conventional cell."]}, "run_times": {"relaxation_and_ground_state": ["The learned potential PET-OMat, first guess at the structure, which DFT may not use (4 atoms): 8 s on 4 vCPUs (AMD EPYC).", "r²SCAN+rVV10 single point, 6 runs (spin-polarised): from 20 s (4 atoms, 108 k-points) to 65 s (4 atoms, 405 k-points) on 4 vCPUs (AMD EPYC), summing to 3.0 min.", "r²SCAN+rVV10 single point, 7 runs (spin-polarised): from 16 s (8 atoms, 196 k-points, light settings) to 1.7 min (16 atoms, 128 k-points) on 16 vCPUs (AMD EPYC), summing to 5.7 min.", "r²SCAN+rVV10 relaxation, 5 runs (spin-polarised): from 53 s (4 atoms, 400 k-points, 6 steps) to 3.0 min (16 atoms, 48 k-points, 6 steps) on 16 vCPUs, summing to 9.4 min.", "r²SCAN+rVV10 single point with band energies, 2 runs (4 atoms, 405 k-points, spin-polarised): 26 s (bands at 55 k-points) and 35 s (bands at 310 k-points) on 16 vCPUs (AMD EPYC).", "r²SCAN+rVV10 single point with band energies, 2 runs (4 atoms, spin-polarised): 39 s (108 k-points, bands at 16 k-points) and 62 s (405 k-points, bands at 15 k-points) on 4 vCPUs (AMD EPYC).", "r²SCAN+rVV10+SOC single point with band energies (4 atoms, 108 k-points, bands at 16 k-points): 2.0 min on 4 vCPUs (AMD EPYC).", "Together these used 4.8 vCPU-hours."]}}